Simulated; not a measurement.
{"formula": "RbKNp2Cl8", "space_group": "P-1", "property": "relaxed structure and formation energy", "method": {"name": "r²SCAN+rVV10", "program": "dft", "known_error": "On compounds of Pa to Cm in our tests, with or without rVV10, it missed over 50 measured formation enthalpies by 0.07 to 0.08 eV per atom and 147 volumes by 2.2% on average."}, "notes": ["A learned potential took the relaxation's first steps, and DFT finished it. No distortion of lower symmetry was looked for, except any that an order of spins or orbitals brings, so the crystal may be unstable against one.", "The values with spin–orbit coupling rest on a further run, with no atom moved and the spins started along c. All the others leave it out. With Pa to Cm we haven't tested the coupling's effect on the formation energy against measurement, and it can differ much between functionals and between programs.", "The hull is built from a list of measured and predicted phases of these elements, in the same method. Most of those were relaxed by a learned potential and then loosely by DFT, which in a few left the potential's cell as it was.", "In our tests the cohesive energies of Th to Cm missed by up to 1 eV per atom.", "A label such as Cl1 counts that element's sites, in the structure's order.", "The formation energy is relative to bcc Rb, bcc K, α-Np and Cl₂ molecules.", "Our list of phases has no other structure of this formula, so none was compared.", "A partly filled 5f shell has several states in r²SCAN, and a calculation can end in one that is up to 0.1 eV per atom above the lowest, with another gap and another ranking of the magnetic orders.", "The moments on neptunium are the spins alone, without the orbital moment, which opposes the spin and is usually as large or larger. The real moments on neptunium, and their order, may be quite different, or they may vanish.", "Neptunium has no stable isotope, so this crystal is radioactive.", "Its gap is called direct or indirect in the zone of the magnetic cell, which is twice as large as the crystal's primitive cell and folds its bands. r²SCAN puts the filled 5f levels of neptunium too high and the empty ones too low, so the real gap may be much wider than r²SCAN's, as it was by 1.5 to 2 eV in our tests of three dioxides.", "With spin–orbit coupling a gap in r²SCAN+rVV10 is usually too narrow, so it needn't be nearer the real one than the gap without.", "r²SCAN+rVV10 can choose the wrong magnetic order, or give one to a crystal that really has none."], "caution": "Some of these results are doubtful; see the notes after them.", "structure": {"cell": {"a": 5.258, "b": 8.378, "c": 9.094, "alpha": 74.92, "beta": 113.78, "gamma": 97.28}, "sites": [["Rb", "1a", 0, 0, 0], ["K", "1b", 0, 0, 0.5], ["Np", "2i", 0.5799, 0.5039, 0.2581], ["Cl", "2i", 0.4152, 0.1844, 0.3323], ["Cl", "2i", 0.3615, 0.1619, 0.7786], ["Cl", "2i", 0.1737, 0.5557, 0.3807], ["Cl", "2i", 0.2294, 0.626, 0.9325]], "relaxed_in": "r²SCAN+rVV10", "before_relaxation": {"source": "a calculated one from the Alexandria database", "space_group": "P-1", "cell": {"a": 6.923, "b": 7.294, "c": 8.675, "alpha": 90.53, "beta": 90.88, "gamma": 92.3}, "sites": [["Rb", "1a", 0, 0, 0], ["K", "1b", 0, 0, 0.5], ["Np", "2i", 0.4999, 0.5001, 0.2519], ["Cl", "2i", 0.2635, 0.2009, 0.2632], ["Cl", "2i", 0.2651, 0.1993, 0.7466], ["Cl", "2i", 0.2954, 0.6417, 0.4987], ["Cl", "2i", 0.2971, 0.6365, 0.9983]]}}, "values": {"formation_energy_eV_per_atom": -2.407, "energy_above_hull_meV_per_atom": 75, "cohesive_energy_eV_per_atom": 4.25, "band_gap_eV": 1.87, "gap_is_direct": true, "least_direct_gap_eV": 1.87, "density_g_per_cm3": 4.14, "volume_Å3_per_atom": 29.49, "magnetic_order": "antiferromagnetic", "kind_of_order_is_decided_in_this_method": false, "net_moment_μB_per_formula_unit": 0.0, "formation_energy_with_spin_orbit_eV_per_atom": -2.367, "band_gap_with_spin_orbit_eV": 1.74, "dimensions_of_bonding": 3, "is_polar": false, "nearest_neighbours_Å": {"Np–Cl": 2.7, "K–Cl": 3.02, "Rb–Cl": 3.24}, "neighbours": {"Rb": "8 Cl at 3.24 to 3.77 Å [distorted RbCl₈ hexagonal bipyramid; 2 more Cl at 4.28 Å]", "K": "6 Cl (2 at 3.02, 2 at 3.18 and 2 at 3.22 Å)", "Np": "7 Cl at 2.70 to 2.93 Å", "Cl1": "1 Np at 2.70 Å, 2 K at 3.18 and 3.22 Å and 1 Rb at 3.54 Å", "Cl2": "1 Np at 2.72 Å, 1 K at 3.02 Å and 2 Rb at 3.24 and 3.38 Å", "Cl3": "3 Np (1 at 2.88, 1 at 2.90 and 1 at 2.93 Å)", "Cl4": "2 Np at 2.78 and 2.80 Å (105° apart) and 1 Rb at 3.77 Å"}, "lowest_mixture_of_other_formulas": [{"formula": "NpCl3", "space_group": "P6_3/m", "share_of_atoms": 0.333, "formation_energy_eV_per_atom": -2.533, "structure_is_from": "the Materials Project"}, {"formula": "K2NpCl5", "space_group": "Pnma", "share_of_atoms": 0.333, "formation_energy_eV_per_atom": -2.452, "structure_is_by_analogy": true}, {"formula": "Rb2NpCl5", "space_group": "Pnma", "share_of_atoms": 0.333, "formation_energy_eV_per_atom": -2.46, "structure_is_by_analogy": true}], "energy_above_that_mixture_meV_per_atom": 75}, "notes_on_the_results": {"notes": ["The crystal's relaxation moved far from the starting structure.", "Through its 7 Cl, Np shares edges with 3 Np, and corners with 2 Np. That count leaves out Rb and K.", "The magnetic order is undecided, since the lowest states are too close to rank with confidence.", "The gap depends on the order: in r²SCAN+rVV10 and on the same k-points, another state, with a net moment of 8.0 μB per formula unit, has a gap that is 0.07 eV narrower."]}, "run_times": {"relaxation_and_ground_state": ["The learned potential PET-OMat, first guess at the structure, which DFT may not use (12 atoms): 11 s on 4 vCPUs (Intel Xeon).", "r²SCAN+rVV10 single point, 29 runs (spin-polarised): from 21 s (12 atoms, 36 k-points, light settings) to 9.0 min (24 atoms, 32 k-points, light settings) on 16 vCPUs (Intel Xeon), summing to 63 min.", "r²SCAN+rVV10 relaxation, with its SCF unconverged (12 atoms, 24 k-points, spin-polarised, 29 steps): 39 min on 16 vCPUs (Intel Xeon).", "r²SCAN+rVV10 relaxation, unconverged (12 atoms, 24 k-points, spin-polarised, 30 steps): 47 min on 16 vCPUs (Intel Xeon).", "r²SCAN+rVV10 relaxation (12 atoms, 36 k-points, spin-polarised, 16 steps): 12 min on 16 vCPUs (Intel Xeon).", "r²SCAN+rVV10 single point with band energies, 3 runs (24 atoms, spin-polarised): from 3.1 min (12 k-points, bands at 13 k-points) to 5.8 min (56 k-points, bands at 70 k-points) on 16 vCPUs (Intel Xeon), summing to 13 min.", "r²SCAN+rVV10+SOC single point with band energies, 2 runs (24 atoms, 12 k-points): 13 min (bands at 13 k-points) and 88 min (with a search for the band edges over many further k-points) on 16 vCPUs (Intel Xeon).", "Together these used 73 vCPU-hours."]}}